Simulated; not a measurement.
{"formula": "Bi2ZnTiO6", "space_group": "Amm2", "property": "electric field gradients and quadrupole couplings", "method": {"name": "r²SCAN", "program": "dft", "known_error": "In our tests on 74 crystals, 83 quadrupole couplings of various elements lay typically 10% from the measured ones, and within 25% four times in five, though small ones can be far off."}, "notes": ["The gradients are for atoms at rest. Vzz is the tensor's principal value of largest size. A coupling is the size of eQVzz/h, for the isotope's tabulated quadrupole moment Q (Stone, IAEA, INDC(NDS)-0833, 2021, and for Bi arXiv:2503.19488). A site's number counts its element's sites in the structure's order. The gradients are calculated with harder PAW data than usual, which can change the gradients at elements other than Bi by about a tenth.", "Spin–orbit coupling is left out, which can move the gradients at and beside Bi. In our tests it moved some heavy elements' by next to nothing, and Bi's in Bi₂Se₃ by over half.", "The remaining notes are on the crystal's structure and ground state.", "With spin–orbit coupling a gap in r²SCAN is usually too narrow, so it needn't be nearer the real one than the gap without."], "caution": "Some of these results are doubtful; see the notes after them.", "structure": {"cell": {"a": 7.435, "b": 5.894, "c": 6.342}, "sites": [["Bi", "4c", 0.2314, 0, 0], ["Zn", "2a", 0, 0, 0.426], ["Ti", "2b", 0.5, 0, 0.4308], ["O", "4c", 0.2588, 0, 0.3328], ["O", "4d", 0, 0.2211, 0.0871], ["O", "4e", 0.5, 0.2475, 0.5985]], "relaxed_in": "r²SCAN", "starting_structure": "a calculated one from the Materials Project"}, "values": {"sites": {"Bi": {"Vzz_1e21_V_per_m2": -57.4, "asymmetry": 0.42, "Vzz_axis": "at 32° to its shortest bond (to O)", "isotope": "209Bi", "quadrupole_coupling_size_MHz": 586, "highest_NQR_line_MHz": 96.3}, "Zn": {"Vzz_1e21_V_per_m2": 6.22, "asymmetry": 0.85, "isotope": "67Zn", "quadrupole_coupling_size_MHz": 18.4, "highest_NQR_line_MHz": 4.97}, "Ti": {"Vzz_1e21_V_per_m2": 6.14, "asymmetry": 0.63, "isotope": "49Ti", "quadrupole_coupling_size_MHz": 36.7, "highest_NQR_line_MHz": 7.52}, "O1": {"Vzz_1e21_V_per_m2": -4.71, "asymmetry": 0.93, "isotope": "17O", "quadrupole_coupling_size_MHz": 2.92, "highest_NQR_line_MHz": 0.78}, "O2": {"Vzz_1e21_V_per_m2": 3.82, "asymmetry": 0.98, "isotope": "17O", "quadrupole_coupling_size_MHz": 2.36, "highest_NQR_line_MHz": 0.627}, "O3": {"Vzz_1e21_V_per_m2": -1.51, "asymmetry": 0.84, "isotope": "17O", "quadrupole_coupling_size_MHz": 0.934, "highest_NQR_line_MHz": 0.254}}}, "ground_state": {"method": "r²SCAN", "program": "dft", "energy_above_hull_meV_per_atom": 53, "magnetic_order": "none"}, "notes_on_the_results": {"notes": ["By Löwdin's projections, Bi's p orbital along the axis of Vzz holds 0.67 electrons, and the two across it 0.51 each on average. These counts move charge from anions to cations, so they compare only between sites with like neighbours, and to about 0.03 electron. In our tests an imbalance of under 0.2 electron followed the gradient poorly.", "Where the asymmetry is near 1, Vzz's sign and axis say little.", "The remaining notes are on the crystal's structure and ground state.", "Another structure of this formula, one from the Materials Project in space group Cm, lies 18 meV per atom below the crystal.", "Without spin–orbit coupling, a wide gap in r²SCAN of an oxide of Bi is typically within about 10% of the measured edge of absorption."]}, "run_times": {"this_property": ["r²SCAN single point with electric field gradients (10 atoms, 300 k-points, 800 eV cutoff): 33 s on 4 vCPUs (AMD EPYC).", "r²SCAN single point (10 atoms, 300 k-points): 20 s on 4 vCPUs (AMD EPYC).", "Together these used 3.5 vCPU-minutes."]}}